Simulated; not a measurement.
{"formula": "Sr3Cr2O8", "space_group": "R-3m", "property": "relaxed structure and ground state", "method": {"name": "r²SCAN+D4", "program": "dft", "in_general": "The crystal is relaxed with density functional theory in a plane-wave PAW code, using r²SCAN+D4, with spin. That is r²SCAN, a meta-GGA functional, with the D4 correction for dispersion forces. DFT starts from a learned potential's guess (PET-MAD or PET-OMat) where that lies near the starting structure, and from the starting structure too where the guess goes far. A few collinear magnetic orders are tried wherever a moment survives, and the relaxation keeps the starting symmetry unless such an order lowers it. All this is at 0 K, for perfectly ordered crystals, without zero-point energy, spin–orbit coupling or a Hubbard U. D4 adds an attraction between pairs of atoms, whose strength goes by their elements, their numbers of neighbours and their estimated charges, and a term for triples. For many elements the pairs' strength can change abruptly with the number of neighbours, which put steps of up to 40 meV per atom in the energies of their measured crystals as we scaled the cells. Such steps turned up with Be, Na, Mg, K, Ca, Cr, Mn, Fe, Co, Ni, Rb, Sr, Tc, Ru, Pd, In, Sn, Cs, Ba, Eu, Re, Os, Tl and Pb, though seldom with some of them. Smaller ones, of up to about 7 meV per atom, also turned up with some of the other elements, most often Mo and W.", "caveats": ["The ground state's runs didn't search the filling of the open d or f shell, so a state of lower energy, perhaps with a gap, may have been missed."]}, "notes": ["The dispersion term of r²SCAN+D4 can change abruptly with an atom's number of neighbours. As we scaled measured crystals' cells, this put steps of up to 41 meV per atom in the energies of some with Cr, and of up to 14 meV per atom in the energies of some with Sr. We didn't check this crystal or its elements' references for such a step. One could make its cell and energy wrong."], "caution": "Some of these results are doubtful; see the notes after them.", "structure": {"cell": {"a": 5.547, "c": 20.134}, "sites": [["Sr", "3a", 0, 0, 0], ["Sr", "6c", 0, 0, 0.203], ["Cr", "6c", 0, 0, 0.406], ["O", "6c", 0, 0, 0.3228], ["O", "18h", 0.1674, 0.8326, 0.1016]], "relaxed_in": "r²SCAN+D4", "starting_structure": "a measured one from the Crystallography Open Database", "before_relaxation": {"space_group": "R-3m", "cell": {"a": 5.562, "c": 20.221}, "sites": [["Sr", "3a", 0, 0, 0], ["Sr", "6c", 0, 0, 0.203], ["Cr", "6c", 0, 0, 0.405], ["O", "6c", 0, 0, 0.323], ["O", "18h", 0.164, 0.836, 0.103]]}}, "values": {"volume_Å3_per_atom": 13.76, "density_g_per_cm3": 4.59, "formation_energy_eV_per_atom": -2.749, "band_gap_eV": 0.0, "magnetic_order": "ferromagnetic", "net_spin_moment_μB_per_formula_unit": 2.0, "largest_atomic_spin_moment_μB": 0.75}, "measured": ["Measured at an unlisted temperature: a = 5.562 Å and c = 20.221 Å (Cuno and Müller-Buschbaum, Zeitschrift für anorganische und allgemeine Chemie, 1989; COD 2002131). The relaxed volume is 1.0% smaller. In the measured cell, the relaxed fractional coordinates put every atom within 0.05 Å of its measured place."], "notes_on_the_results": {"notes": ["Relaxed Sr₃Cr₂O₈: space group R-3m, 13 atoms in the primitive cell, 13.76 Å³ per atom, 4.59 g/cm³", "Neighbours: Sr1 has 12 O (6 at 2.60 and 6 at 3.21 Å) [distorted SrO₁₂ icosahedron]. Sr2 has 10 O (1 at 2.41, 3 at 2.60 and 6 at 2.83 Å). Cr has 4 O (1 at 1.67 and 3 at 1.70 Å) [CrO₄ tetrahedron]. O1 has 1 Cr at 1.67 Å and 4 Sr (1 at 2.41 and 3 at 3.21 Å). O2 has 1 Cr at 1.70 Å and 4 Sr (2 at 2.60 and 2 at 2.83 Å). The shortest Sr–Cr distance is 3.41 Å, Sr–Sr 3.52 Å and Cr–Cr 3.79 Å.", "Formation energy: −2.749 eV per atom, from fcc Sr (space group Fm-3m, ferromagnetic in r²SCAN+D4, unlike the real metal; the moments lower it by about 8 meV per atom), antiferromagnetic bcc Cr (space group Im-3m) and O₂ molecules.", "Magnetism: undecided, since the lowest states are too close to rank with confidence. One has opposed spins and no net moment, and the results here are for another, which is ferromagnetic, with a net moment of 2.00 μB per formula unit (μ₀M = 0.130 T). The moments within atomic spheres, whose radii are about 0.4 of each atom's shortest bond and so grow with it, are Cr 0.75 μB.", "This is the lowest state found from 26 collinear starts. On one structure close to the final one, rougher runs with fewer k-points give the states these energies in meV per Cr, by the share of Cr–Cr pairs that are opposed: parallel, 0; all at 3.79 Å, none at 4.33 Å and none at 4.35 Å, +0.1; all at 3.79 Å, all at 4.33 Å and all at 4.35 Å, +0.6; all at 3.79 Å, half at 4.33 Å and none at 4.35 Å, +2.5. With each relaxed and with the full k-points, the best other state lies 0.1 meV per Cr higher. The list leaves out further states, from +3.6 up.", "The starting symmetry leaves electrons in a partly filled degenerate level, so strains that split it were tried too, and led to this state.", "Parallel spins gain 20 meV per Cr on leaving the crystal's symmetry, under which the electrons share a degenerate level's orbitals equally. That comes from filling some of those orbitals rather than others, together with the distortion, and mostly from the filling if the atoms hardly move.", "That distortion strains the crystal by up to 0.4% and shifts atoms by up to 0.05 Å, which is averaged out in the structure above.", "Band gap (r²SCAN+D4): none, as the valence and conduction bands overlap, by at least 0.03 eV. The density of states at the Fermi level, averaged over about 0.1 eV, is 0.20 per eV per atom. Its spin polarisation is 100%, in favour of the majority spin. It is a half-metal: the minority spin has a gap of 3.48 eV, with the Fermi level 2.70 eV above the gap's lower edge."]}, "run_times": {"this_calculation": ["r²SCAN+D4 single point, 19 runs: from 7 s (13 atoms, 128 k-points, light settings) to 3.0 min (13 atoms, 108 k-points, spin-polarised, light settings) on 4 vCPUs, summing to 10 min.", "r²SCAN+D4 single point, 18 runs (spin-polarised): from 8 s (26 atoms, 60 k-points, light settings) to 5.2 min (26 atoms, 120 k-points) on 16 vCPUs, summing to 19 min.", "r²SCAN+D4 single point (52 atoms, 64 k-points, spin-polarised, light settings): 3.2 min on 32 vCPUs (Intel Xeon).", "r²SCAN+D4 relaxation, 8 runs (spin-polarised): from 49 s (13 atoms, 245 k-points, 10 steps) to 14 min (26 atoms, 60 k-points, 10 steps) on 16 vCPUs, summing to 48 min.", "r²SCAN+D4 relaxation (26 atoms, 120 k-points, spin-polarised, 2 steps): 4.0 min on 32 vCPUs (Intel Xeon).", "r²SCAN+D4 single point with band energies, 4 runs (13 atoms, 567 k-points, spin-polarised): from 28 s (bands at 15 k-points) to 49 s (bands at 320 k-points) on 16 vCPUs (AMD EPYC), summing to 2.2 min.", "Together these used 23 vCPU-hours."]}}